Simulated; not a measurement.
{"formula": "BaP2O6", "space_group": "P2_1/c", "property": "surface energy and band edges", "of": {"face": "(0 0 1)", "termination": "O, with P at 1.38 Å beneath it as cut"}, "method": {"name": "r²SCAN on a slab, with HSE06 for the band edges that are marked so", "program": "dft", "known_error": "In our tests on ten faces, ionisation energies were on average 0.4 eV off in HSE06 and 0.8 in r²SCAN, and up to 1.1 and 1.7 too low (MgO), and seven faces' affinities 0.3 and 0.4 eV off on average, and up to 0.9 and 1.2; the surface energy is untested."}, "notes": ["The band edges are the crystal's own, and leave out the face's states in the gap.", "The cut isn't flat, but goes round some atoms.", "The cut breaks 11.5 Ba–O (2.75 to 2.84 Å) bonds per nm², for the two new faces together.", "The slab is bare and stoichiometric. A learned potential (PET-OMat) chose its cut and starting positions, from which r²SCAN relaxed it, with its middle held. A reconstruction may have been missed.", "The remaining notes are on the crystal's structure and ground state.", "The gap in r²SCAN is typically 20 to 30% too narrow, by our tests."], "caution": "Some of these results are doubtful; see the notes after them.", "structure": {"cell": {"a": 7.539, "b": 6.932, "c": 11.783, "beta": 124.72}, "sites": [["Ba", "4e", 0.1805, 0.0967, 0.3236], ["P", "4e", 0.2069, 0.7045, 0.5781], ["P", "4e", 0.4565, 0.6068, 0.3363], ["O", "4e", 0.0648, 0.6836, 0.6281], ["O", "4e", 0.1134, 0.7255, 0.9357], ["O", "4e", 0.2901, 0.0302, 0.8174], ["O", "4e", 0.3171, 0.0029, 0.1021], ["O", "4e", 0.4069, 0.6591, 0.1849], ["O", "4e", 0.4985, 0.7087, 0.9128]], "relaxed_in": "r²SCAN", "starting_structure": "a measured one from the Crystallography Open Database", "slab": {"atoms": 108, "thickness_A": 29.1, "surface_cell": {"a": 6.93, "b": 7.54, "gamma": 90.0}}}, "values": {"surface_energy_J_per_m2": 0.47, "ionisation_energy_eV": 8.87, "electron_affinity_eV": 2.48, "ionisation_energy_hse06_eV": 9.74, "electron_affinity_hse06_eV": 2.19, "gap_at_face_eV": 5.82, "filled_surface_states_above_valence_top_eV": 0.58, "tensile_surface_stress_averaged_over_directions_N_per_m": 1.0, "outer_atoms_move_out_from_slab_middle_A": {"O": -0.03}}, "ground_state": {"method": "r²SCAN", "program": "dft", "energy_above_hull_meV_per_atom": 0, "magnetic_order": "none"}, "notes_on_the_results": {"notes": ["The gap is wider than any in our tests, so the band edges may be off by more than in those."]}, "run_times": {"this_property": ["The learned potential PET-OMat, first guess at the structure, which DFT may not use (36 atoms): 12 s on 4 vCPUs (AMD EPYC).", "The learned potential PET-OMat, screening and relaxations of candidate slabs, 4 runs: from 3.3 min (at most 128 atoms, 1 face) to 18 min (at most 128 atoms, 12 faces) on 16 vCPUs (AMD EPYC), summing to 35 min.", "r²SCAN relaxation in a fixed cell, 6 runs (cell with vacuum): from 42 s (72 atoms, 6 k-points, 10 steps) to 76 s (108 atoms, 6 k-points, 8 steps) on 16 vCPUs (AMD EPYC), summing to 6.1 min.", "r²SCAN single point, 10 runs: from 10 s (36 atoms, 36 k-points) to 48 s (108 atoms, 9 k-points, cell with vacuum) on 16 vCPUs (AMD EPYC), summing to 4.3 min.", "r²SCAN single point, 2 runs (36 atoms): 20 s (24 k-points) and 23 s (3×3×3 k-mesh) on 4 vCPUs (AMD EPYC).", "r²SCAN single point with band energies, 3 runs (108 atoms, cell with vacuum): from 55 s (6 k-points, bands at 14 k-points) to 1.9 min (9 k-points, bands at 14 k-points) on 16 vCPUs (AMD EPYC), summing to 4.7 min.", "r²SCAN single point with band energies, 2 runs (36 atoms, bands at 1 k-point): 15 s (12 k-points) and 16 s (18 k-points) on 4 vCPUs (AMD EPYC).", "HSE06 single point, 4 runs: from 20 s (36 atoms, 12 k-points) to 99 s (72 atoms, 4 k-points, cell with vacuum) on 16 vCPUs (AMD EPYC), summing to 4.7 min.", "Together these used 15 vCPU-hours.", "These runs were for 3 cuts of its faces together."]}}